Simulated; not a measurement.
{"formula": "K2SnHBr5", "space_group": "Cmc2_1", "property": "Bader charges", "method": {"name": "r²SCAN+rVV10, with Bader's analysis of the density", "program": "our DFT code", "known_error": "In our tests on over 100 crystals, our DFT code's and VASP's mean charges of an element differed by 0.01 e in the median, and by about 0.3 e at most, in perchlorates, where our DFT code's match a calculation with all the electrons."}, "notes": ["Sites are numbered by element in the order of the structure's list, and are given only where an element's atoms differ by 0.05 e or more.", "A Bader charge is not an oxidation state: in a salt it's usually smaller, and in an alloy it also counts how the atoms share the space.", "Our own script averages the atoms' charges, and gives any maximum of the density on a bond between two like atoms of a non-metal or metalloid to those atoms.", "The values leave out spin–orbit coupling.", "The remaining notes are on the crystal's structure and ground state.", "The gap of a halide in r²SCAN+rVV10 is typically 25 to 35% too narrow, by our tests."], "structure": {"cell": {"a": 4.451, "b": 18.722, "c": 12.926}, "sites": [["K", "4a", 0, 0.1228, 0], ["K", "4a", 0, 0.1334, 0.3419], ["Sn", "4a", 0, 0.1783, 0.6686], ["H", "4a", 0, 0.4807, 0.3023], ["Br", "4a", 0, 0.0257, 0.6643], ["Br", "4a", 0, 0.307, 0.013], ["Br", "4a", 0, 0.3127, 0.3275], ["Br", "4a", 0, 0.3403, 0.6696], ["Br", "4a", 0, 0.4952, 0.9086]], "relaxed_in": "r²SCAN+rVV10", "starting_structure": "a calculated one from the Alexandria database"}, "values": {"mean_charges_e": {"K": 0.85, "Sn": 1.19, "H": 0.22, "Br": -0.62}, "charges_of_unlike_sites_e": {"Br1": -0.7, "Br2": -0.69, "Br3": -0.7, "Br4": -0.76, "Br5": -0.25}, "mean_basin_volumes_Å3": {"K": 21.1, "Sn": 23.9, "H": 5.2, "Br": 39.6}}, "ground_state": {"method": "r²SCAN+rVV10", "program": "our DFT code", "energy_above_hull_meV_per_atom": 59, "magnetic_order": "none"}, "run_times": {"this_property": ["Our DFT code, r²SCAN+rVV10 single point with Bader charges (18 atoms, 80 k-points): 22 s on 16 vCPUs (Intel Xeon)."]}}